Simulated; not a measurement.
{"formula": "NaLi2LaBr6", "space_group": "R3", "property": "effective masses", "method": {"name": "r²SCAN+rVV10 without spin–orbit coupling or phonons, as the bare bands' conductivity masses, averaged over each edge's carriers at 300 K", "program": "The DFT code and BoltzTraP2 26.3.1"}, "notes": ["A carrier's mass is the harmonic mean over directions.", "The distance to the next band is the least at one k-point, among the states within 0.1 eV of the edge.", "Values are capped at 50 mₑ. A heavier mass is only rough, and the interpolation's noise can make it far too light.", "Coordinates of k are in the reciprocal axes of the conventional cell.", "The remaining notes are on the crystal's structure and ground state.", "The gap of a halide in r²SCAN+rVV10 is typically 25 to 35% too narrow, by our tests."], "caution": "Some of these results are doubtful; see the notes after them.", "values": {"electron_mass_mₑ": "over 50", "electron_masses_by_direction_mₑ": {"in the ab plane": "over 50", "along c": "over 50"}, "electron_density_of_states_mass_mₑ": "over 50", "conduction_bottom_at": "zone-boundary point k = (0.5, 0, 0.5)", "distance_to_the_next_conduction_band_eV": 0.04, "hole_mass_mₑ": 4.4, "hole_masses_by_direction_mₑ": {"in the ab plane": 8.2, "along c": 2.2}, "hole_density_of_states_mass_mₑ": 5.1, "effective_density_of_valence_states_at_300_K_per_cm3": 2.9e+20, "valence_top_at": "Γ", "distance_to_the_next_valence_band_eV": 0.01}, "structure": {"cell": {"a": 7.115, "c": 19.197}, "sites": [["Na", "3a", 0, 0, 0], ["Li", "3a", 0, 0, 0.2007], ["Li", "3a", 0, 0, 0.7006], ["La", "3a", 0, 0, 0.5041], ["Br", "9b", 0.0427, 0.3407, 0.7725], ["Br", "9b", 0.0427, 0.7039, 0.2734]], "relaxed_in": "r²SCAN+rVV10", "starting_structure": "a calculated one from the Alexandria database"}, "ground_state": {"method": "r²SCAN+rVV10", "program": "dft", "energy_above_hull_meV_per_atom": 53, "magnetic_order": "none"}, "notes_on_the_results": {"notes": ["The conduction band comes within 0.02 eV of its bottom at Γ too.", "Electrons, whose edge lies at the zone-boundary point k = (0.5, 0, 0.5): 1000 mₑ in the ab plane and 1400 along c, with a harmonic mean of 1100. Their band comes within 0.02 eV of that edge at Γ, where the gap counts as direct. Their density-of-states mass, with all bands and valleys, is 51 mₑ. At the edge's own wavevector, the next band lies 0.05 eV higher. Among the states within 0.1 eV of the edge, that vertical distance falls to about 0.04 eV.", "HSE06 puts the conduction bottom at zone-boundary point k = (0, 0.5, 1), so the electrons' masses may differ from these."], "on_the_method": {"known_error": "We have no test on bands as narrow as its electrons' and holes', whose masses depend strongly on the functional, and whose real carriers often hop as small polarons."}}, "run_times": {"this_property": ["r²SCAN+rVV10 single point with band energies, 3 runs (10 atoms, 50 k-points): from 9 s (bands at 40 k-points) to 17 s (bands at 20 k-points) on 4 vCPUs, summing to 36 s.", "r²SCAN+rVV10 single point with band energies, 4 runs (10 atoms, 50 k-points): from 13 s (bands at 74 k-points) to 31 s (bands at 320 k-points) on 16 vCPUs, summing to 83 s.", "BoltzTraP2, band interpolation and Boltzmann transport (10 atoms, 14 bands, 361 irreducible k-points): 32 s on 4 vCPUs (AMD EPYC).", "Together these used 27 vCPU-minutes."]}}